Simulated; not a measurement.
{"formula": "CuInSnSe4", "space_group": "I-4", "property": "orbital make-up of the electronic states", "method": {"name": "r²SCAN+rVV10, with Löwdin's projections of the states", "program": "our DFT code", "known_error": "In our tests on 61 crystals, our DFT code and VASP agreed within 0.05 eV on a centre and 1 point on a share nine times in ten, but another choice of orbitals often changes a share by 10 to 60% of itself, and typically moves a centre by 0.1 eV, or by 0.3 for an early metal's d and 0.7 for a metal's p."}, "notes": ["Our DFT code projects the states on free atoms' orbitals, made orthogonal by Löwdin's method, and our own script averages over energy, so counts and shares are approximate.", "A shell's centre is the mean energy of the middle 80% of its filled states, over all its element's atoms, and its marks are the means around their 10% and 90% points. Its count includes its share of the bonds, so a formally empty shell has one too.", "Energies are from the valence-band top, and states are counted down to −12 eV, or −17 for In 5s, In 5p, Sn 5s, Sn 5p and Se 4p. A shell may have gaps between its marks, so its centre is a mean and needn't be a level. Weight in a distant band can pull a mark far out, and the centre too.", "The shares of the highest filled and the lowest empty state are means over any states that are degenerate with them. Those within 0.3 eV can differ, since a flatter band nearby can outweigh that state.", "The rest of the states lies in shells that aren't named, such as most elements' outer s, or in no orbital, as between the atoms. Most metals' empty p shells aren't projected on, so their neighbours' counts and shares take in part of that weight.", "These states are calculated without spin–orbit coupling, which would split In 5p, Se 4p and Sn 5p.", "The remaining notes are on the crystal's structure and ground state.", "r²SCAN+rVV10 puts Cu's and Ag's filled d levels too high, so such a compound's gap is typically 0.6 to 1.1 eV too narrow, and can close."], "structure": {"cell": {"a": 5.715, "c": 11.284}, "sites": [["Cu", "2a", 0, 0, 0], ["In", "2b", 0, 0, 0.5], ["Sn", "2c", 0, 0.5, 0.25], ["Se", "8g", 0.2154, 0.2548, 0.8693]], "relaxed_in": "r²SCAN+rVV10", "starting_structure": "a calculated one from the Materials Project"}, "values": {"filled_shells": {"Cu 3d": {"electrons_per_atom": 9.8, "centre_eV": -1.58, "lower_mark_eV": -3.1, "upper_mark_eV": -0.5}, "In 5s": {"electrons_per_atom": 1.0, "centre_eV": -6.46, "lower_mark_eV": -13.0, "upper_mark_eV": -3.4}, "In 5p": {"electrons_per_atom": 1.6, "centre_eV": null, "lower_mark_eV": null, "upper_mark_eV": -1.5}, "Sn 5s": {"electrons_per_atom": 1.3, "centre_eV": -8.27, "lower_mark_eV": -13.8, "upper_mark_eV": -5.3}, "Sn 5p": {"electrons_per_atom": 2.0, "centre_eV": null, "lower_mark_eV": null, "upper_mark_eV": -2.0}, "Se 4p": {"electrons_per_atom": 4.5, "centre_eV": -3.01, "lower_mark_eV": -5.6, "upper_mark_eV": -0.7}}, "shares_within_0.3_eV_of_the_valence_band_top_percent": {"Se 4p": 57, "Cu 3d": 38, "In 5p": 1, "Sn 5p": 1, "the rest": 3}, "shares_within_0.3_eV_of_the_conduction_band_bottom_percent": {"Se 4p": 49, "Sn 5s": 20, "In 5s": 8, "Cu 3d": 2, "In 5p": 1, "the rest": 20}, "shares_of_the_highest_filled_state_percent": {"Se 4p": 62, "Cu 3d": 35, "the rest": 3}, "shares_of_the_lowest_empty_state_percent": {"Se 4p": 43, "Sn 5s": 21, "In 5s": 11, "the rest": 25}}, "ground_state": {"method": "r²SCAN+rVV10", "program": "our DFT code", "energy_above_hull_meV_per_atom": 14, "magnetic_order": "none"}, "notes_on_the_results": {"notes": ["Part of In 5p lies far down, among the s bands, which pull its lower mark down to −13.4 eV, and can pull its centre too, which comes out at −5.75 eV, so neither is given as a value.", "Part of Sn 5p lies far down, among the s bands, which pull its lower mark down to −13.2 eV, and can pull its centre too, which comes out at −5.37 eV, so neither is given as a value."]}, "run_times": {"this_property": ["Our DFT code, r²SCAN+rVV10 single point with density of states (7 atoms, 6×6×6 k-mesh, 11×11×11 k-mesh for the density of states): 25 s on 16 vCPUs (AMD EPYC)."]}}